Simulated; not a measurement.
{"formula": "Pd5AlGe", "space_group": "P4/mmm", "property": "surface energy and work function", "of": {"face": "(1 0 0)", "termination": "half a plane of Pd2Al, with Pd3Ge at 1.98 Å beneath it as cut"}, "method": {"name": "r²SCAN on a slab", "program": "dft", "known_error": "In our r²SCAN tests, work functions were 0.2 eV too low on average and up to 0.7 (37 faces of 16 crystals), and five elements' mean surface energies within 21% of measurement; compounds' are untested."}, "notes": ["The surface stress is rough: in our test on one face of a metal, it went from 0.8 to 1.9 N/m with the mesh and the thickness.", "The cut leaves half of one plane on each side, and a face that ends in a whole plane can have very different values.", "The cut breaks 26.0 Pd–Pd (2.73 to 3.03 Å), 14.8 Pd–Al (2.73 to 2.81 Å) and 7.4 Pd–Ge (2.50 Å) bonds per nm², for the two new faces together.", "The slab is bare and stoichiometric. A learned potential (PET-OMat) chose its cut and starting positions, from which r²SCAN relaxed it. A reconstruction may have been missed, and no other thickness was tried."], "values": {"surface_energy_J_per_m2": 1.51, "work_function_eV": 4.54, "tensile_surface_stress_averaged_over_directions_N_per_m": 0.7, "outer_atoms_move_out_from_slab_middle_A": {"Pd": -0.11, "Al": -0.5}}, "structure": {"cell": {"a": 3.968, "c": 6.791}, "sites": [["Pd", "1a", 0, 0, 0], ["Pd", "4i", 0, 0.5, 0.2769], ["Al", "1c", 0.5, 0.5, 0], ["Ge", "1b", 0, 0, 0.5]], "relaxed_in": "r²SCAN", "starting_structure": "a calculated one from the Alexandria database", "slab": {"atoms": 56, "thickness_A": 15.9, "surface_cell": {"a": 3.97, "b": 13.58, "gamma": 90.0}}}, "ground_state": {"method": "r²SCAN", "program": "dft", "energy_above_hull_meV_per_atom": 17, "magnetic_order": "none"}, "notes_on_the_results": {"notes": ["Another cut of this face gives 1.51 J/m², as the mean of its two sides."]}, "run_times": {"this_property": ["The learned potential PET-OMat, first guess at the structure, which DFT may not use (7 atoms): 8 s on 4 vCPUs (AMD EPYC).", "The learned potential PET-OMat, screening and relaxations of candidate slabs, 3 runs (at most 112 atoms): from 40 s (1 face) to 5.3 min (13 faces) on 16 vCPUs (AMD EPYC), summing to 7.0 min.", "r²SCAN relaxation in a fixed cell, 5 runs (cell with vacuum): from 17 s (14 atoms, 100 k-points, 5 steps) to 1.7 min (56 atoms, 30 k-points, 4 steps) on 16 vCPUs (Intel Xeon), summing to 4.2 min.", "r²SCAN single point, 6 runs: from 25 s (28 atoms, 100 k-points, cell with vacuum) to 2.7 min (56 atoms, 56 k-points, cell with vacuum) on 16 vCPUs (Intel Xeon), summing to 6.5 min.", "r²SCAN single point, 4 runs: from 23 s (7 atoms, 1,960 k-points) to 55 s (7 atoms, 2,100 k-points) on 4 vCPUs (Intel Xeon), summing to 2.6 min.", "Together these used 4.9 vCPU-hours.", "These runs were for 5 cuts of its faces together."]}}